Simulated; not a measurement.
{"formula": "Ba2CuAl", "space_group": "Amm2", "property": "orbital make-up of the electronic states", "method": {"name": "r²SCAN, with Löwdin's projections of the states", "program": "our DFT code", "known_error": "In our tests on 61 crystals, our DFT code and VASP agreed within 0.05 eV on a centre and 1 point on a share nine times in ten, but another choice of orbitals often changes a share by 10 to 60% of itself, and typically moves a centre by 0.1 eV, or by 0.3 for an early metal's d and 0.7 for a metal's p."}, "notes": ["Our DFT code projects the states on free atoms' orbitals, made orthogonal by Löwdin's method, and our own script averages over energy, so counts and shares are approximate.", "A shell's centre is the mean energy of the middle 80% of its filled states, over all its element's atoms, and its marks are the means around their 10% and 90% points. Its count includes its share of the bonds, so a formally empty shell has one too.", "Energies are from the Fermi level, and states are counted down to −12 eV, or −17 for Ba 5p and Al 3p. A shell may have gaps between its marks, so its centre is a mean and needn't be a level. Weight in a distant band can pull a mark far out, and the centre too.", "Densities of states are of both spins, and are converged to about 5%, except beside narrow peaks and in dips. Those at the Fermi level are averaged over about 0.1 eV, so beside a steep edge they take in its tail.", "The rest of the states lies in shells that aren't named, such as most elements' outer s, or in no orbital, as between the atoms. Most metals' empty p shells aren't projected on, so their neighbours' counts and shares take in part of that weight.", "The empty d shell of Ba is projected on for the shares, and not for the counts.", "The d shell of Ba is wide enough to take in part of the neighbours' states, so its weight at the Fermi level can be too high.", "These states are calculated without spin–orbit coupling, which would split Ba 5p."], "caution": "The crystal's structure or ground state is in some doubt; see the notes after the results.", "structure": {"cell": {"a": 4.616, "b": 5.421, "c": 10.993}, "sites": [["Ba", "2a", 0, 0, 0], ["Ba", "2b", 0.5, 0, 0.3058], ["Cu", "2a", 0, 0, 0.6889], ["Al", "2b", 0.5, 0, 0.6226]], "relaxed_in": "r²SCAN", "starting_structure": "a calculated one from the Alexandria database"}, "values": {"filled_shells": {"Ba 5p": {"electrons_per_atom": 6.0, "centre_eV": -14.23, "lower_mark_eV": -14.5, "upper_mark_eV": -14.0}, "Cu 3d": {"electrons_per_atom": 9.8, "centre_eV": -2.79, "lower_mark_eV": -3.1, "upper_mark_eV": -2.6}, "Al 3p": {"electrons_per_atom": 3.3, "centre_eV": -1.24, "lower_mark_eV": -4.3, "upper_mark_eV": -0.2}}, "states_at_the_fermi_level_per_eV_per_atom": 0.69, "mean_states_per_eV_per_atom_in_ranges_from_the_fermi_level": {"−1.5 to 0 eV": 0.67, "−0.3 to 0 eV": 0.91, "0 to 0.3 eV": 0.61, "0 to 1.5 eV": 0.78}, "shares_at_the_fermi_level_percent": {"Ba 5d": 57, "Al 3p": 27, "Cu 3d": 3, "the rest": 13}, "states_at_the_fermi_level_per_eV_per_atom_of_its_element": {"Ba 5d": 0.79, "Cu 3d": 0.08, "Al 3p": 0.74}}, "ground_state": {"method": "r²SCAN", "program": "our DFT code", "energy_above_hull_meV_per_atom": 80, "magnetic_order": "none"}, "notes_on_the_results": {"notes": ["Within 1.5 eV of the Fermi level the density of states, per eV and atom and averaged over about 0.1 eV, is highest (1.33) at the upper end of that range. Within 1.5 eV of the Fermi level it is lowest (0.093) at −1.45 eV.", "The remaining notes are on the crystal's structure and ground state.", "Another structure of this formula, one from Alexandria in space group R3m, lies 18 meV per atom below the crystal."]}, "run_times": {"this_property": ["Our DFT code, r²SCAN single point with density of states, 2 runs (4 atoms, 392 k-points, 14×14×14 k-mesh for the density of states): 19 to 38 s each on 16 vCPUs.", "Of these, the runs added for the analysis of the shells (methods run: r²SCAN) used 10 vCPU-minutes.", "Of these, the runs added for the analysis of the Fermi level (methods run: r²SCAN) used 5.1 vCPU-minutes.", "A calculation may also rest on runs that weren't added for it."]}}